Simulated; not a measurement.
{"material": "amorphous SiO₂/largely crystalline HfO₂ with an oxide layer of 50% Pm and 50% Zr, at 3.6×10¹⁴ cations/cm²", "family": "thinner and thicker dipole layers between amorphous silica and largely crystalline hafnia", "design": {"dopant": "Pm", "codopant": "Zr", "share": 50, "cations": 4}, "added_cations_1e14_per_cm2": {"Pm": 1.81, "Zr": 1.81}, "method": "Learned potentials made this structure. NEP89 quenched the two films, and PET-MAD relaxed them, and then, with every mass set to 25 u, melted the middle of the stack at 5000 K, held it at 3200 K for 4.5 ps, cooled it to 1400 K in 9 ps and then to 100 K, and relaxed it. r²SCAN in our DFT code at 500 eV (PAW, Γ point, dipole correction) then relaxed it for up to 12 steps, towards 0.12 eV/Å. Atoms tagged 0 stayed where the potentials put them, and those tagged 2 moved as one body. The undoped stacks' and crystalline oxides' values were calculated beforehand in our DFT code, with the same PAW files. A threshold shift is the vacuum step of a blank, which is the same stack with a layer of HfO₂, less this stack's. The learned potential is poor for open 4f shells, so it melted La in place of Pm, and only the DFT relaxation tells the two apart. There Pm is trivalent, with its 4f electrons held in the core, so their levels are left out of the gap. The blank's layer has as many cations as this one. What HSE06 adds to the blank is taken from a blank with eight. No cell was tested for whether bonds still join the silica to the hafnia.", "check_against_measurements": "At this dose the method failed its check. With La, Al and Y, mean shifts from the blank were 0.165 V off, where predicting no shift gives 0.166, though the three came out in the measured order. From the stack with no layer, which wasn't the check's zero, they were 0.05 V off. The measured values were interpolated or scaled from other doses, and the other elements and quantities are unchecked at this one. No measured shift was compared for Pm. No measured shift was compared for Zr.", "limits": "There is no silicon channel, gate metal or fixed charge, and the layer was put at the interface by hand. The potentials have no explicit long-range electrostatics. PET-MAD's energies favour large dipoles more than r²SCAN's do, so it probably exaggerates differences between layers. The slab's free faces can set its gap. The melt's height is fixed by an assumed volume for each oxide, which the added thickness mostly repeats.", "note": "This is one small glass. Its step scatters from glass to glass by 0.6 to 1.2 V, depending on the layer, so only the mean of many is a prediction. A state's shares are as our DFT code divides it among the atoms, and another division would give other shares.", "caution": "Some of these results are doubtful; see the notes after them.", "zero_of_the_shifts": "The blank only adds HfO₂ to HfO₂, which should shift nothing, yet its vacuum step lies 0.21 ± 0.05 V from that of the stack with no layer, for an unknown cause. So the zero of these shifts is unsure by about that much, and those from the blank were mostly more negative than the measured ones.", "threshold_shift_of_all_cells_V": {"mean": -0.258, "standard_error": 0.069, "cells": 127, "mean_from_the_stack_with_no_layer": -0.045}, "r2SCAN": {"vacuum_step_hafnia_less_silica_eV": -0.693, "slab_gap_eV": 3.909, "highest_filled_state_shares": {"O": 0.94, "Si": 0.02, "Hf": 0.03, "Zr": 0.0, "Pm": 0.01}, "lowest_empty_state_shares": {"O": 0.39, "Si": 0.0, "Hf": 0.6, "Zr": 0.0, "Pm": 0.0}, "threshold_shift_V": -0.92, "largest_force_left_eV_per_angstrom": 0.092, "dopants": {"Pm": {"effective_coordination_number": 6.32, "oxygen_bond_angstrom": 2.437, "share_of_its_oxygens_on_Si": 0.4, "share_of_its_oxygens_on_Hf": 0.53}, "Zr": {"effective_coordination_number": 4.94, "oxygen_bond_angstrom": 2.07, "share_of_its_oxygens_on_Si": 0.1, "share_of_its_oxygens_on_Hf": 0.8}}, "Si_O_Si_bridges": 44, "oxygens_on_one_Si": 7, "O_O_bonds": 0}, "structure_from_the_learned_potentials": {"cell_angstrom": [10.5, 10.5, 28.0], "elements": "O O O O O O Si O O O O Si O Si O O O O O O Si Si O O O Si O O Si Si O O Si O O O Si Si O O O Si O Si O Si O O O O O Si Si Si O O Si Si O Si O Si O Si O O O Si O O O Si O Hf Hf O O Hf O Hf Hf O O Hf O O Hf O O O O O Hf Hf Hf O O O O O O Hf O Hf O O O Hf O Hf O Hf Hf Hf O O Hf O O O O O O Hf O O O O O O O O Hf O O O Hf Hf O O Hf Hf O O O O Zr O Pm O Pm O O O Zr", "tags": "01110010100100101010101110010100001011001011010001100111001001001101110112221122112222222111111122212222122211122111112121111222112112212122211111111111111", "positions_angstrom": [[5.513, 0.102, 5.628], [9.702, 0.611, 9.901], [0.225, 6.446, 12.277], [6.326, 7.014, 10.41], [1.048, 9.253, 6.392], [4.401, 6.578, 8.517], [4.26, 4.014, 9.609], [0.268, 1.223, 5.587], [8.299, 10.446, 12.013], [9.171, 1.807, 7.574], [7.974, 6.078, 5.459], [6.492, 2.043, 13.944], [6.774, 4.021, 6.438], [9.333, 6.546, 8.201], [1.895, 9.852, 15.202], [2.059, 8.61, 8.706], [10.078, 8.758, 11.021], [5.366, 3.629, 8.519], [9.472, 6.525, 9.81], [2.837, 3.448, 9.079], [5.198, 7.651, 9.456], [8.251, 4.642, 6.238], [4.459, 4.657, 10.967], [8.306, 7.17, 12.117], [7.944, 1.589, 14.423], [6.03, 10.327, 8.643], [4.247, 4.987, 6.475], [6.36, 0.129, 10.205], [10.263, 1.562, 8.726], [2.553, 8.507, 10.234], [8.074, 7.434, 7.646], [4.642, 2.486, 6.22], [9.298, 1.867, 5.953], [9.106, 3.44, 5.516], [0.309, 0.44, 12.371], [2.879, 0.58, 6.128], [6.676, 10.375, 11.805], [1.789, 5.944, 11.827], [4.71, 0.629, 8.102], [7.489, 8.835, 5.532], [5.334, 2.084, 15.177], [4.408, 0.924, 6.512], [2.008, 7.066, 10.689], [1.936, 0.636, 11.971], [7.22, 0.104, 7.589], [6.567, 5.018, 14.008], [5.75, 8.758, 8.405], [9.016, 5.047, 7.627], [2.831, 7.26, 6.571], [2.007, 1.915, 11.0], [2.166, 9.799, 11.093], [1.318, 0.357, 6.508], [1.547, 7.996, 7.298], [1.626, 3.239, 10.182], [5.356, 4.969, 15.143], [1.472, 4.513, 11.139], [7.268, 7.373, 6.213], [4.265, 6.544, 6.895], [6.264, 8.863, 12.255], [5.257, 3.793, 6.906], [1.049, 0.831, 8.045], [6.689, 7.312, 11.982], [5.643, 7.14, 6.252], [7.098, 10.354, 5.977], [6.501, 3.548, 13.298], [4.153, 8.44, 10.381], [0.276, 7.023, 7.581], [9.724, 10.314, 11.293], [6.062, 6.263, 13.021], [0.251, 2.967, 9.376], [8.124, 0.929, 5.315], [9.664, 7.211, 11.26], [9.002, 4.659, 19.071], [0.231, 1.808, 22.254], [0.232, 7.063, 22.252], [5.484, 2.961, 22.676], [3.973, 7.278, 16.67], [9.122, 3.217, 17.626], [8.985, 8.212, 22.677], [8.982, 9.648, 21.148], [0.057, 0.634, 18.586], [7.12, 7.188, 16.957], [1.976, 8.21, 22.678], [7.231, 7.064, 22.257], [7.231, 0.559, 20.668], [3.73, 0.558, 20.666], [1.981, 4.397, 21.155], [5.482, 8.212, 22.685], [8.982, 5.77, 22.626], [1.96, 4.678, 18.912], [8.047, 5.319, 14.537], [5.468, 9.883, 19.017], [5.535, 8.483, 17.393], [3.9, 0.672, 18.502], [5.336, 3.441, 16.864], [0.143, 9.777, 17.1], [7.235, 3.285, 20.861], [3.731, 5.81, 20.67], [0.234, 5.801, 20.673], [3.429, 2.158, 17.145], [0.233, 3.276, 20.863], [3.731, 7.061, 22.257], [5.478, 0.521, 22.622], [1.98, 9.646, 21.147], [8.834, 1.99, 19.226], [0.231, 8.525, 20.854], [1.984, 5.768, 22.627], [5.483, 4.401, 21.151], [5.391, 4.613, 18.871], [1.829, 3.539, 16.815], [5.441, 7.152, 18.875], [5.481, 9.649, 21.153], [8.985, 4.399, 21.154], [8.862, 8.499, 17.238], [2.035, 7.245, 18.533], [8.911, 7.078, 18.751], [3.333, 5.847, 14.955], [1.408, 1.957, 15.502], [1.979, 2.958, 22.684], [8.931, 9.808, 19.022], [3.732, 3.284, 20.866], [7.281, 4.11, 17.169], [3.952, 9.963, 16.872], [3.691, 6.016, 18.531], [1.878, 7.218, 15.164], [8.98, 0.518, 22.621], [3.732, 8.532, 20.868], [0.231, 0.552, 20.669], [7.149, 9.731, 17.064], [0.59, 2.433, 18.0], [7.23, 5.811, 20.673], [3.639, 4.701, 16.92], [7.373, 0.698, 18.512], [8.982, 2.96, 22.68], [5.48, 5.77, 22.625], [1.928, 4.523, 15.062], [7.232, 1.815, 22.25], [0.237, 6.032, 18.543], [7.23, 8.532, 20.866], [1.98, 0.516, 22.619], [3.73, 1.811, 22.251], [7.19, 5.846, 18.512], [2.03, 10.38, 18.917], [9.154, 8.57, 15.195], [8.84, 1.286, 16.966], [10.48, 4.674, 16.92], [1.887, 8.458, 16.687], [0.089, 7.281, 16.939], [10.011, 6.354, 14.792], [2.91, 0.862, 13.197], [9.792, 0.35, 14.92], [5.738, 1.858, 18.159], [5.994, 0.984, 12.748], [2.859, 5.982, 12.99], [3.038, 0.903, 15.214]]}, "structure_after_r2SCAN": {"cell_angstrom": [10.5, 10.5, 28.0], "elements": "O O O O O O Si O O O O Si O Si O O O O O O Si Si O O O Si O O Si Si O O Si O O O Si Si O O O Si O Si O Si O O O O O Si Si Si O O Si Si O Si O Si O Si O O O Si O O O Si O Hf Hf O O Hf O Hf Hf O O Hf O O Hf O O O O O Hf Hf Hf O O O O O O Hf O Hf O O O Hf O Hf O Hf Hf Hf O O Hf O O O O O O Hf O O O O O O O O Hf O O O Hf Hf O O Hf Hf O O O O Zr O Pm O Pm O O O Zr", "tags": "01110010100100101010101110010100001011001011010001100111001001001101110112221122112222222111111122212222122211122111112121111222112112212122211111111111111", "positions_angstrom": [[5.513, 0.102, 5.628], [9.628, 0.602, 9.864], [0.034, 6.406, 12.237], [6.282, 7.06, 10.425], [1.048, 9.253, 6.392], [4.401, 6.578, 8.517], [4.254, 4.036, 9.6], [0.268, 1.223, 5.587], [8.18, 10.605, 12.074], [9.171, 1.807, 7.574], [7.974, 6.078, 5.459], [6.082, 2.172, 13.88], [6.774, 4.021, 6.438], [9.333, 6.546, 8.201], [0.99, 9.89, 15.038], [2.059, 8.61, 8.706], [9.796, 8.771, 11.068], [5.366, 3.629, 8.519], [9.377, 6.535, 9.809], [2.837, 3.448, 9.079], [5.158, 7.67, 9.46], [8.251, 4.642, 6.238], [4.428, 4.737, 10.925], [8.14, 7.048, 12.185], [7.575, 1.884, 14.37], [6.03, 10.327, 8.643], [4.247, 4.987, 6.475], [6.339, 0.152, 10.194], [10.263, 1.562, 8.726], [2.485, 8.481, 10.239], [8.074, 7.434, 7.646], [4.642, 2.486, 6.22], [9.298, 1.867, 5.953], [9.106, 3.44, 5.516], [0.172, 0.471, 12.321], [2.879, 0.58, 6.128], [6.557, 10.451, 11.814], [1.59, 5.946, 11.777], [4.71, 0.629, 8.102], [7.489, 8.835, 5.532], [4.902, 2.11, 15.073], [4.408, 0.924, 6.512], [1.859, 7.069, 10.656], [1.786, 0.6, 11.924], [7.22, 0.104, 7.589], [5.986, 5.1, 14.014], [5.75, 8.758, 8.405], [9.016, 5.047, 7.627], [2.831, 7.26, 6.571], [1.973, 1.902, 10.994], [2.011, 9.764, 11.052], [1.318, 0.357, 6.508], [1.547, 7.996, 7.298], [1.611, 3.227, 10.166], [4.672, 5.04, 15.032], [1.376, 4.507, 11.089], [7.268, 7.373, 6.213], [4.265, 6.544, 6.895], [6.213, 8.927, 12.255], [5.257, 3.793, 6.906], [1.049, 0.831, 8.045], [6.53, 7.346, 12.021], [5.643, 7.14, 6.252], [7.098, 10.354, 5.977], [5.95, 3.663, 13.227], [4.084, 8.423, 10.391], [0.276, 7.023, 7.581], [9.569, 10.358, 11.285], [5.718, 6.4, 13.009], [0.24, 2.965, 9.354], [8.124, 0.929, 5.315], [9.466, 7.203, 11.272], [8.174, 4.515, 18.81], [-0.648, 1.67, 22.007], [-0.647, 6.925, 22.005], [4.605, 2.823, 22.428], [3.128, 7.182, 16.543], [8.27, 3.081, 17.323], [8.107, 8.075, 22.43], [8.104, 9.51, 20.901], [-0.829, 0.528, 18.352], [6.242, 7.093, 16.733], [1.098, 8.073, 22.431], [6.352, 6.926, 22.01], [6.352, 0.421, 20.42], [2.852, 0.421, 20.418], [1.103, 4.259, 20.908], [4.603, 8.074, 22.437], [8.103, 5.632, 22.378], [1.103, 4.552, 18.664], [7.448, 5.318, 14.633], [4.594, 9.761, 18.791], [4.694, 8.368, 17.211], [3.053, 0.572, 18.294], [4.54, 3.342, 16.7], [-0.707, 9.655, 16.889], [6.356, 3.147, 20.614], [2.853, 5.672, 20.423], [-0.644, 5.664, 20.425], [2.596, 2.047, 16.912], [-0.646, 3.138, 20.616], [2.852, 6.923, 22.009], [4.6, 0.383, 22.375], [1.102, 9.508, 20.9], [7.979, 1.887, 18.962], [-0.647, 8.388, 20.607], [1.106, 5.631, 22.38], [4.604, 4.264, 20.904], [4.515, 4.49, 18.642], [0.969, 3.468, 16.491], [4.602, 7.023, 18.683], [4.602, 9.511, 20.906], [8.107, 4.261, 20.907], [7.991, 8.389, 16.9], [1.165, 7.124, 18.307], [8.071, 6.952, 18.455], [2.619, 5.866, 14.907], [0.717, 2.006, 15.097], [1.101, 2.82, 22.436], [8.054, 9.669, 18.776], [2.853, 3.146, 20.619], [6.443, 4.001, 16.991], [3.116, 9.872, 16.644], [2.83, 5.889, 18.326], [1.186, 7.314, 14.91], [8.102, 0.38, 22.374], [2.854, 8.394, 20.62], [-0.648, 0.414, 20.422], [6.271, 9.628, 16.812], [-0.25, 2.27, 17.624], [6.352, 5.673, 20.426], [2.796, 4.578, 16.665], [6.524, 0.566, 18.275], [8.103, 2.822, 22.433], [4.601, 5.632, 22.378], [1.002, 4.716, 14.863], [6.353, 1.677, 22.003], [-0.63, 5.898, 18.292], [6.352, 8.395, 20.619], [1.101, 0.378, 22.372], [2.852, 1.673, 22.004], [6.362, 5.743, 18.277], [1.173, 10.237, 18.644], [8.412, 8.565, 14.934], [8.04, 1.066, 16.774], [9.63, 4.55, 16.666], [1.013, 8.413, 16.525], [-0.729, 7.151, 16.658], [9.479, 6.196, 14.592], [2.745, 0.709, 13.175], [9.164, 0.282, 14.779], [4.871, 1.737, 17.99], [5.768, 1.042, 12.676], [2.652, 5.984, 12.935], [2.295, 0.784, 15.114]]}, "notes_on_the_results": {"known_limit": "Where our DFT code holds a lanthanide's 4f shell in the core, it uses pslibrary's PAW files with an added f projector. That projector was set by agreement with VASP, so a repeat in VASP isn't wholly independent. "}, "run_times": ["melt and quench of 2 cells with the learned potential PET-MAD, 64 runs (155 atoms): 2,363 to 4,359 s each on 4 vCPUs (AMD EPYC, Intel Xeon).", "r²SCAN relaxation in our DFT code, 127 runs (155 atoms): 109 to 729 s each on 16 vCPUs (AMD EPYC, Intel Xeon).", "HSE06 single point in our DFT code, 4 runs (155 atoms): 402 to 594 s each on 16 vCPUs (AMD EPYC)."]}